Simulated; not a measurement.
{"formula": "GaSb", "space_group": "F-43m", "property": "point defect", "of": {"defect": "Sb on Ga's site"}, "method": {"name": "DD-RSH-CAM supercell at one k-point, with the atoms relaxed from where r²SCAN+rVV10 left them after a search in PBEsol, and corrected for its size, with r²SCAN+rVV10's changes of energy in a larger supercell of 128 atoms", "program": "Our DFT code for the hybrid's energies, with VASP 6.6.1 for the search and the defect's orbitals, our DFT code for the band gap and the permittivities, and pydefect 0.10.1 for the correction", "known_error": "This sort of defect wasn't checked systematically, but donors' levels deeper than 0.1 eV were 0.4 eV from measured ones on average, and anion vacancies' 0.2 eV; those tests had no larger supercell and no relaxation in the hybrid. Those checks against measurement, and any on this hybrid's levels in the notes, took its energies from VASP, and weren't repeated with our DFT code's, which are used here."}, "notes": ["Charges from +2 to −4 were calculated, in a supercell of 54 atoms whose images lie 12.9 Å apart. There, at one mean-value k-point, away from Γ, VASP relaxed 27 defect structures with PBEsol, and then, with r²SCAN+rVV10, the best at each charge that the defect held. A relaxation stops, often at its first step in the second functional, once it is predicted to gain under 4 meV more in the first or 8 meV in the second, and that gain is counted. One that runs out of steps may have up to 50 meV left. The size correction (after Kumagai and Oba) uses a static permittivity of 16.2. Across a direct gap of only 0.52 eV that permittivity may be too large, and so the correction too small.", "Only the nearest neighbours are listed, so longer bonds may be left out.", "The remaining notes are on the crystal's structure and ground state.", "Without spin–orbit coupling, a narrow gap in r²SCAN+rVV10 of a compound of Sb, Te, Hg or Tl can be too wide as well as too narrow.", "With spin–orbit coupling a gap in r²SCAN+rVV10 is usually too narrow, so it needn't be nearer the real one than the gap without."], "values": {"host_band_gap_eV": 0.98, "stable_charges": [2, 1, 0], "transition_levels": [{"charges": "+2/+1", "above_valence_band_eV": 0.38, "below_conduction_band_eV": 0.6}, {"charges": "+1/0", "above_valence_band_eV": 0.67, "below_conduction_band_eV": 0.31}], "capture_of_a_carrier": {"charge_before": 2, "captures": "electron", "zero_phonon_line_eV": 0.6, "relaxation_energy_eV": 0.12, "mean_phonon_energy_meV": 19, "huang_rhys_factor": null, "classical_barrier_to_nonradiative_capture_eV": null, "emission_peak_if_radiative_eV": 0.49, "emission_width_at_300_K_eV": 0.19}}, "structure": {"cell": {"a": 6.104}, "sites": [["Ga", "4a", 0, 0, 0], ["Sb", "4c", 0.25, 0.25, 0.25]], "relaxed_in": "r²SCAN+rVV10", "starting_structure": "a calculated one from the Materials Project"}, "ground_state": {"method": "r²SCAN+rVV10", "program": "our DFT code", "energy_above_hull_meV_per_atom": 0, "magnetic_order": "none"}, "notes_on_the_results": {"notes": ["VASP then relaxed the perfect cell and seven of the defect's structures in DD-RSH-CAM, on the same lattice but without dispersion forces. The perfect cell's atoms hardly moved. The valence-band top is the perfect cell's highest level, moved by r²SCAN's step from its k-point to the true top, and the gap of 1.0 eV is DD-RSH-CAM's by our DFT code. These values leave out spin–orbit coupling, which narrows the ground state's gap by 0.22 eV. DD-RSH-CAM's share of exact exchange falls from 100% at short range to 7% at long range, which is the inverse of the crystal's electronic permittivity, and is half way between at 0.4 Å. Our DFT code then relaxed each of VASP's DD-RSH-CAM supercells further, with its own PAW files, starting from VASP's spins, and sought no other spin. The hybrid's structures, energies and forces, the potentials for its size corrections and the perfect cell's moves, gain and levels are all our DFT code's. VASP's runs give only the shapes and heights of the defect's orbitals, which decide whether a state counts, and the atoms' shares of the spin.", "With r²SCAN+rVV10, VASP also relaxed the states that are stable or nearly so in a larger supercell, of 128 atoms whose images lie 17.3 Å apart, and corrected them likewise. That changed their energies by +0.01 eV at +2, +0.01 eV at +1 and +0.12 eV at 0. DD-RSH-CAM wasn't run in that cell, and its energies at those charges are given the same changes. A still larger cell might move a level by up to as much again, either way.", "As the Fermi level rises through the gap, the defect's charge goes from +2 to +1, then 0. (+2/+1) lies 0.38 eV above the valence-band top and 0.60 eV below the conduction-band bottom. (+1/0) lies 0.67 eV above the valence-band top and 0.31 eV below the conduction-band bottom. No negative state was found to be stable in the gap (though the crossing (0/−1) lies only 0.13 eV inside the conduction band).", "Counting from the valence-band top, the study from r²SCAN+rVV10's energies, in HSE06's gap of 0.9 eV, has (+2/+1) at 0.25 eV; (+1/0) at 0.71 eV. That puts (+2/+1) 0.63 eV and (+1/0) 0.17 eV below HSE06's conduction-band bottom.", "At a charge of +2, it has 4 Sb at 2.82 Å, where Ga had 4 Sb at 2.64 Å. At a charge of +1, with one unpaired electron and 74% of the atoms' spin on four Sb, it has 4 Sb at 2.84 to 2.87 Å, where Ga had 4 Sb at 2.64 Å. At a charge of 0, it has 3 Sb at 2.81 Å and 3 Ga at 3.33 to 3.38 Å, where Ga had 4 Sb at 2.64 Å, and lies 1.5 Å off the site.", "At a charge of −2 it can rearrange, but the best such structure that was found misses being stable by 0.30 eV where it comes nearest: it has 1 Ga at 2.76 Å and 4 Sb at 2.83 to 3.21 Å, where Ga had 4 Sb at 2.64 Å, and lies 1.2 Å off the site, and one Sb atom has moved 1.3 Å away from the defect's site.", "At a charge of +2 the defect can capture an electron from the conduction-band bottom, which frees 0.60 eV. The atoms then move, and give 0.12 eV to phonons, so the emission peaks at 0.49 eV. By the forces that set off that motion, the phonons' mean energy is 19 meV. That makes the band 0.11 eV wide at half its height in the cold, and 0.19 eV at 300 K. The classical barrier to capture and the Huang–Rhys factor are too sensitive to the small forces that were left on the initial structure to be given. Any error in DD-RSH-CAM's gap passes into these energies. Stiff modes rule the phonons' mean energy, so a Huang–Rhys factor made from it would be a lower bound. This hybrid's light wasn't checked against measurement."]}, "run_times": {"this_property": ["Our DFT code, r²SCAN DFPT permittivity and Born charges with their ground state (2 atoms, 9×9×9 k-mesh, 9×9×9 k-mesh for the density and further k-points of its own for the field's response): 9 s on 4 vCPUs (AMD EPYC 9R45).", "Our DFT code, RPA@r²SCAN dielectric matrix at one q-point with its ground state (2 atoms, 2×2×2 k-mesh, 510 empty bands, 150 eV screening cutoff): 3 s on 4 vCPUs (AMD EPYC).", "Our DFT code, DD-RSH-CAM single point (2 atoms, 7×7×7 k-mesh): 11 s on 16 vCPUs (AMD EPYC).", "Our DFT code, DD-RSH-CAM's screened stand-in single point with band energies (2 atoms, 7×7×7 k-mesh, bands at 3 k-points): 22 s on 16 vCPUs (AMD EPYC).", "Our DFT code, r²SCAN single point, 2 runs (2 atoms): 3 s (6×6×6 k-mesh) and 4 s (9×9×9 k-mesh) on 4 vCPUs (AMD EPYC).", "Our DFT code, r²SCAN single point with band energies, 3 runs (2 atoms, 7×7×7 k-mesh): from 3 s (bands at 9 k-points) to 5 s (bands at 83 k-points) on 4 vCPUs (AMD EPYC), summing to 12 s.", "Our DFT code, HSE06 single point with band energies (2 atoms, 7×7×7 k-mesh, bands at 3 k-points): 19 s on 16 vCPUs (AMD EPYC).", "Our DFT code, r²SCAN DFPT Γ-point phonons, permittivity and Born charges with their ground state (2 atoms, 9×9×9 k-mesh, 9×9×9 k-mesh for the density and further k-points of its own for the field's response): 13 s on 4 vCPUs (AMD EPYC).", "pydefect, finite-size charge corrections, 46 runs: 2 to 3 s each on 4 vCPUs, summing to 94 s.", "pydefect, finite-size charge corrections, 3 runs: 2 to 4 s each on 16 vCPUs (AMD EPYC), summing to 9 s.", "Our DFT code, DD-RSH-CAM single point of a supercell, 2 runs (54 atoms, 1 k-point): 68 s (spin-polarised) and 88 s on 16 vCPUs (Intel Xeon).", "Our DFT code, DD-RSH-CAM further relaxation of a supercell's atoms, 8 runs (54 atoms, 1 k-point): from 67 s (3 steps) to 11 min (spin-polarised, 3 steps) on 16 vCPUs (Intel Xeon), summing to 28 min.", "Its runs, timed or not, include those on the perfect crystal, and the semilocal search for the defect's structures."]}}